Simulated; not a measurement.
{"formula": "YTc2O8", "space_group": "P-3m1", "property": "relaxed structure and formation energy", "method": {"name": "r²SCAN+rVV10", "program": "dft", "known_error": "On layered crystals in our tests, it missed measured formation enthalpies by 0.08 eV per atom and volumes by 1.9% on average. Its competing phases and elements may have used any of our builds. Put on one zero, their energies agreed within 0.13 meV per atom in nine of ten, but about one magnetic run in fifty ended in another state."}, "notes": ["The hull is built from a list of measured and predicted phases of these elements, in the same method. Most of those were relaxed by a learned potential and then loosely by DFT, which in a few left the potential's cell as it was.", "In our tests the cohesive energies of 22 transition metals missed by 0.4 eV per atom on average, and a compound carries its elements' errors in proportion.", "The density takes Tc's mass number as 98.", "The states at the Fermi level are averaged over about 0.1 eV.", "A label such as O1 counts that element's sites, in the structure's order.", "Our list of phases has no other structure of this formula, so none was compared.", "Technetium has no stable isotope, so this crystal is radioactive.", "Without a U, r²SCAN+rVV10 can turn an insulating oxide or halide with moments into a metal.", "r²SCAN+rVV10 can give a metal moments that are too large, or that the real one lacks, and can choose the wrong order."], "caution": "Some of these results are doubtful; see the notes after them.", "structure": {"cell": {"a": 6.175, "c": 4.953}, "sites": [["Y", "1a", 0, 0, 0], ["Tc", "2d", "1/3", "2/3", 0.347], ["O", "2d", "1/3", "2/3", 0.6896], ["O", "6i", 0.1779, 0.8221, 0.2397]], "relaxed_in": "r²SCAN+rVV10", "before_relaxation": {"source": "a guess, made by putting other elements into another crystal's structure, and relaxing or resizing it with learned potentials", "space_group": "P-3m1", "cell": {"a": 6.125, "c": 5.403}, "sites": [["Y", "1a", 0, 0, 0], ["Tc", "2d", "1/3", "2/3", 0.3318], ["O", "2d", "1/3", "2/3", 0.6446], ["O", "6i", 0.1776, 0.8224, 0.2251]]}}, "values": {"formation_energy_eV_per_atom": -2.041, "energy_above_hull_meV_per_atom": 18, "cohesive_energy_eV_per_atom": 5.72, "band_gap_eV": 0.0, "states_at_fermi_level_per_eV_per_atom": 0.44, "unenhanced_sommerfeld_coefficient_mJ_per_K2_per_mol_of_atoms": 1.05, "density_g_per_cm3": 4.19, "volume_Å3_per_atom": 14.87, "magnetic_order": "ferromagnetic", "kind_of_order_is_decided_in_this_method": true, "net_moment_μB_per_formula_unit": 0.99, "dimensions_of_bonding": 2, "is_polar": false, "nearest_neighbours_Å": {"Tc–O": 1.7, "Y–O": 2.24}, "neighbours": {"Y": "6 O at 2.24 Å [YO₆ octahedron, angles 85 to 95°]", "Tc": "4 O (1 at 1.70 and 3 at 1.75 Å) [TcO₄ tetrahedron]", "O1": "1 Tc at 1.70 Å", "O2": "1 Tc at 1.75 Å and 1 Y at 2.24 Å"}, "shortest_distances_of_other_pairs_Å": {"Tc–Tc": 3.87, "Y–Tc": 3.96}, "lowest_mixture_of_other_formulas": [{"formula": "YTc3O12", "space_group": "R3c", "share_of_atoms": 0.727, "formation_energy_eV_per_atom": -1.841, "structure_is_by_analogy": true}, {"formula": "Y2TcO6", "space_group": "C2/c", "share_of_atoms": 0.204, "formation_energy_eV_per_atom": -2.947, "structure_is_by_analogy": true}, {"formula": "TcO2", "space_group": "Pbcn", "share_of_atoms": 0.068, "formation_energy_eV_per_atom": -1.719, "structure_is_by_analogy": true}], "energy_above_that_mixture_meV_per_atom": 18}, "notes_on_the_results": {"notes": ["DFT reaches this structure both by itself and after a learned potential has taken the relaxation's first steps. No distortion of lower symmetry was looked for, except any that an order of spins or orbitals brings, so the crystal may be unstable against one.", "Through its 6 O, Y shares corners with 6 Tc. Through its 4 O, Tc shares corners with 3 Y.", "The strongest bonds, judged by their lengths, form layers, and the shortest contact between those is O–O at 3.11 Å.", "The formation energy is relative to hcp Y (ferromagnetic in r²SCAN+rVV10, unlike the real metal; the moments lower that metal by about 40 meV per Y atom), hcp Tc and O₂ molecules.", "The Tc ions lie on a symmetry axis and, by a rough count from the net moment, may have their d level partly filled. Uniform strains that split it led to no clearly lower state, but no run started from a Jahn–Teller distortion that alternates from ion to ion. So r²SCAN+rVV10 could have missed a gap that needs such a distortion, or an order of the orbitals or charges.", "Its Fermi level lies about 0.5 eV above a gap of about 2.9 eV, with 1 electron between them for every 11 atoms."]}, "run_times": {"relaxation_and_ground_state": ["The learned potential PET-MAD, first guess at the structure, which DFT may not use (11 atoms): 9 s on 4 vCPUs (AMD EPYC).", "r²SCAN+rVV10 single point, 14 runs (11 atoms): from 7 s (150 k-points, light settings) to 46 s (80 k-points, spin-polarised, light settings) on 4 vCPUs (Intel Xeon), summing to 4.3 min.", "r²SCAN+rVV10 single point, 10 runs (spin-polarised, light settings): from 5 s (22 atoms, 75 k-points) to 42 s (44 atoms, 36 k-points) on 16 vCPUs, summing to 2.6 min.", "r²SCAN+rVV10 relaxation, 8 runs (spin-polarised): from 10 s (11 atoms, 150 k-points, 2 steps) to 43 s (11 atoms, 240 k-points, 10 steps) on 16 vCPUs, summing to 2.9 min.", "r²SCAN+rVV10 single point with band energies, 2 runs (11 atoms, 640 k-points, spin-polarised): 9 s (bands at 165 k-points) and 11 s (bands at 22 k-points) on 16 vCPUs.", "Together these used 1.8 vCPU-hours."]}}